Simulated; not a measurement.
{"property": "energy of a planar fault", "host": "Ge", "host_structure": "diamond-cubic", "fault": "twin lamella three spacings thick on (1 1 1)", "series": ["The twin lamella three spacings thick on (1 1 1) in diamond-cubic crystals", "Planar faults in diamond-cubic Ge"], "definition": "The energy is the excess over the perfect crystal, for each unit of the fault's area. The energy is the whole inclusion's, with both its faces.", "method": "r²SCAN, with plane waves and PAW, in a periodic cell of 36 atoms with no vacuum, and one fault in its 59 Å. The stacking defines the structure, so none was searched for. The atoms and the cell relaxed along the normal, keeping the threefold symmetry. The plane waves faded out smoothly about a cutoff of 360 eV, with Gaussian smearing of 0.01 eV, and energies are taken to zero width. It was relaxed on 7×7×1 k-points, and its energy is on 12×12×1. The DFT code's search for lower electronic states ran on each final structure, and included magnetic ones. HSE06, PBEsol and LDA repeated it as single points on r²SCAN's structures, at 300, 300 and 300 eV. The structures were scaled by 1.000 for PBEsol and 0.991 for LDA, which brings the pure host to that functional's own volume. HSE06 took the coarser mesh, and its energies add r²SCAN's change from that to the finer one. TASK gave band edges alone. There is no spin–orbit coupling, and no vibration or temperature. Neighbours are listed out to 3.00 Å, or to 1.22 times the nearest one's distance if that is more.", "known_errors": "Against measured intrinsic, I2 and single Shockley faults in 20 semiconductors, the median error was 10% (6 mJ/m²) in r²SCAN, 11% in HSE06, 18% in PBEsol and 29% in LDA. r²SCAN missed by a factor of 1.7 to 4.6 in ZnO, where it was low, and in GaN, InN, BeO, ZnS and ZnSe, where it was high. Other stackings' energies weren't checked. Cells half as long again moved 14 faults' energies by 1.2 mJ/m² (0.5%) on average, and at most by 9 (2.5%).", "fault_energy_mJ_per_m2": {"r2SCAN": 71.2, "HSE06": 63.5, "PBEsol": 63.3, "LDA": 64.2}, "agreement": "The methods agree on the sign. They span 7.9, or 12% of their mean size.", "band_edges": {"about": "These are one-electron levels of the repeated cell, with no exciton. Each shift is from the perfect crystal's edge, aligned by the atoms' potentials midway between faults, and a narrowing over the gap means that the bands overlap. r²SCAN looked for the edges at the crystal's valleys and along lines of the plane's zone, and the other functionals took its best k-points, which are in the cell's first two reciprocal vectors. A share is a level's within 7 Å of a fault's middle, where 28% of the atoms lie. A level that the fault binds weakly or repels depends on the faults' spacing. A shift away from the gap comes from the repetition, and a lone fault has none. Against 12 measured falls of an exciton's energy at stacking faults, HSE06's narrowing had a median error of 23% (0.03 eV). It was within 15% for six of seven faults in 4H-SiC and 78% too large for the (4,1) fault, and 31 to 52% too small in GaN, ZnO and GaAs. Other boundaries' levels weren't checked. Cells half as long again moved five narrowings by 0.02 eV (14%) on average, and more than doubled 3C-SiC's, which is polar.", "HSE06": {"perfect_gap_eV": 0.753, "narrowing_eV": 0.087, "last_filled_level": {"shift_eV": 0.025, "share_near_a_fault": 0.58, "k_in_the_plane": [0.0, 0.0]}, "first_empty_level": {"shift_eV": -0.062, "share_near_a_fault": 0.83, "k_in_the_plane": [0.0, 0.0]}}, "r2SCAN": {"perfect_gap_eV": 0.355, "narrowing_eV": 0.018, "last_filled_level": {"shift_eV": 0.032, "share_near_a_fault": 0.57, "k_in_the_plane": [0.0, 0.0]}, "first_empty_level": {"shift_eV": 0.013, "share_near_a_fault": 0.3, "k_in_the_plane": [0.0, 0.0]}}, "TASK": {"perfect_gap_eV": 0.812, "narrowing_eV": 0.07, "last_filled_level": {"shift_eV": 0.028, "share_near_a_fault": 0.53, "k_in_the_plane": [0.0, 0.0]}, "first_empty_level": {"shift_eV": -0.041, "share_near_a_fault": 0.84, "k_in_the_plane": [0.0, 0.0]}}, "agreement_on_the_narrowing": "The methods agree on the sign. They span 0.069, or 118% of their mean size."}, "at_the_fault_r2SCAN": {"energy_for_each_cell_of_the_plane_meV": 62.0, "area_of_that_cell_ang2": 13.95, "on_the_coarser_mesh_mJ_per_m2": 69.6, "expansion_along_the_normal_ang": 0.022, "before_relaxing_mJ_per_m2": 75.2, "layers_by_cubic_or_hexagonal_stacking": "ccccccchcchccccccc", "nearest_inequivalent_atoms": [{"element": "Ge", "height_ang": -3.68, "stacking": "hexagonal", "neighbours_ang": "3 Ge at 2.459, 1 Ge at 2.478", "bader_charge_e": 0.0}, {"element": "Ge", "height_ang": -2.86, "stacking": "cubic", "neighbours_ang": "4 Ge at 2.458", "bader_charge_e": 0.0}, {"element": "Ge", "height_ang": -0.41, "stacking": "cubic", "neighbours_ang": "4 Ge at 2.457", "bader_charge_e": 0.0}]}, "perfect_crystal_r2SCAN": {"space_group": "Fd-3m (227)", "unstrained_cell_to_which_the_indices_refer": {"a_ang": 5.677, "b_ang": 5.677, "c_ang": 5.677, "alpha": 90.0, "beta": 90.0, "gamma": 90.0}, "bulk_modulus_at_fixed_shape_and_sites_GPa": 72, "unstrained_gap_eV": 0.36, "atoms": [{"element": "Ge", "neighbours_ang": "4 Ge at 2.458", "bader_charge_e": 0.0}]}, "structure_r2SCAN": {"space_group": "P-3m1 (164)", "cell_ang": [[4.014, 0.0, 0.0], [2.007, 3.476, 0.0], [0.0, 0.0, 59.016]], "atoms_ang": ["Ge 0.000 0.000 -0.012", "Ge 0.000 0.000 2.447", "Ge 4.014 2.317 3.265", "Ge 4.014 2.317 5.724", "Ge 2.007 1.159 6.541", "Ge 2.007 1.159 9.000", "Ge 0.000 0.000 9.818", "Ge 0.000 0.000 12.277", "Ge 4.014 2.317 13.094", "Ge 4.014 2.317 15.553", "Ge 2.007 1.159 16.371", "Ge 2.007 1.159 18.830", "Ge 0.000 0.000 19.647", "Ge 0.000 0.000 22.102", "Ge 4.014 2.317 22.924", "Ge 4.014 2.317 25.402", "Ge 0.000 0.000 26.224", "Ge 0.000 0.000 28.679", "Ge 2.007 1.159 29.495", "Ge 2.007 1.159 31.951", "Ge 4.014 2.317 32.772", "Ge 4.014 2.317 35.250", "Ge 2.007 1.159 36.072", "Ge 2.007 1.159 38.528", "Ge 0.000 0.000 39.345", "Ge 0.000 0.000 41.803", "Ge 4.014 2.317 42.621", "Ge 4.014 2.317 45.080", "Ge 2.007 1.159 45.897", "Ge 2.007 1.159 48.356", "Ge 0.000 0.000 49.174", "Ge 0.000 0.000 51.633", "Ge 4.014 2.317 52.451", "Ge 4.014 2.317 54.910", "Ge 2.007 1.159 55.727", "Ge 2.007 1.159 58.186"]}, "run_times": ["r²SCAN relaxation of the perfect crystal, in the DFT code (2 atoms): 8 s on 8 vCPUs (AMD EPYC).", "r²SCAN relaxation of a fault, with single points of it and of the perfect crystal, in the DFT code (36 atoms): 116 s on 16 vCPUs (AMD EPYC).", "HSE06 single points on r²SCAN's structures, in the DFT code (36 atoms): 26 s on one H200.", "PBEsol search for the perfect crystal's volume, in the DFT code (2 atoms): 3 s on 8 vCPUs (AMD EPYC).", "PBEsol single points on r²SCAN's structures, in the DFT code (36 atoms): 43 s on 16 vCPUs (AMD EPYC).", "LDA search for the perfect crystal's volume, in the DFT code (2 atoms): 4 s on 8 vCPUs (AMD EPYC).", "LDA single points on r²SCAN's structures, in the DFT code (36 atoms): 42 s on 16 vCPUs (AMD EPYC).", "TASK single points on r²SCAN's structures, in the DFT code (36 atoms): 120 s on 16 vCPUs (AMD EPYC)."]}